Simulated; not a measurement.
{"formula": "Gd2O2S", "space_group": "P-3m1", "property": "magnetic ordering temperature, exchange couplings and magnons", "method": {"name": "r²SCAN fit to collinear orders' energies, with a classical Monte Carlo", "program": "The DFT code and UppASD 6.0.2", "known_error": "Our tests had too few crystals with such spins to give its error."}, "notes": ["The couplings are from the energies of collinear orders, with the relaxed crystal held. 16 runs were made, in cells of up to 20 atoms. The k-meshes have 30 to 144 points.", "The magnons are from linear spin-wave theory without anisotropy.", "The Curie–Weiss temperature is much rougher than an ordering temperature, and can have the wrong sign where couplings compete.", "A coupling's neighbours are the number of such pairs that an atom of its first site has, on average.", "The model lacks the coupling between spins two steps apart along a row of neighbours that repeats every 3.85 Å. Where other fits of ours had such a coupling, it made 23 of 149 otherwise stable orders unstable, so a spiral isn't ruled out for the crystal.", "With the same couplings, quantum spins S would have mean-field and Curie–Weiss temperatures (S + 1)/S times as large as these classical ones.", "The model leaves out the spins' dipolar energy, which matters where they order at a few kelvin.", "The remaining notes are on the crystal's structure and ground state.", "The gap in r²SCAN is typically 20 to 30% too narrow, by our tests.", "r²SCAN can choose the wrong magnetic order, or give one to a crystal that really has none."], "caution": "Some of these results are doubtful; see the notes after them.", "structure": {"cell": {"a": 3.854, "c": 6.67}, "sites": [["Gd", "2d", "1/3", "2/3", 0.2816], ["O", "2d", "1/3", "2/3", 0.6288], ["S", "1a", 0, 0, 0]], "relaxed_in": "r²SCAN", "starting_structure": "a measured one from the Crystallography Open Database"}, "values": {"neel_temperature_K": 5.8, "mean_field_temperature_K": 11, "curie_weiss_temperature_K": -33, "model_keeps_the_order": true, "magnon_bandwidth_meV": 1.6, "fastest_magnon_speed_km_per_s": 0.72, "slowest_magnon_speed_km_per_s": 0.26, "mean_spins_with_what_they_induce_μB": {"Gd": 7.0}, "chief_couplings": [{"pair": "Gd–Gd", "distance_Å": 3.67, "neighbours": 3, "spins": "67% opposed", "J_meV": -0.83}, {"pair": "Gd–Gd", "distance_Å": 3.85, "neighbours": 6, "spins": "67% opposed", "J_meV": -0.62}, {"pair": "Gd–Gd", "distance_Å": 4.37, "neighbours": 3, "spins": "33% opposed", "J_meV": -0.34}, {"pair": "Gd–Gd", "distance_Å": 5.32, "neighbours": 3, "spins": "parallel", "J_meV": -0.02}, {"pair": "Gd–Gd", "distance_Å": 5.82, "neighbours": 3, "spins": "opposed", "J_meV": -0.42}]}, "measured": ["The measured magnetic order is antiferromagnetic, by magnetisation, on a polycrystal, at low temperature (Matsumoto et al., Journal of Physics: Conference Series, 2017).", "The measured Néel temperature is 5.5 K, from the specific heat's peak, on a polycrystal (Matsumoto et al., Journal of Physics: Conference Series, 2017).", "A real order can be non-collinear, or repeat over a longer distance than any of the few arrangements that are calculated.", "Measured: Néel temperature 5.7 K (hexagonal).", "Measured: Néel temperature 5.2 K (ceramic, specific heat)."], "ground_state": {"method": "r²SCAN", "program": "dft", "energy_above_hull_meV_per_atom": 0, "magnetic_order": "antiferromagnetic"}, "notes_on_the_results": {"notes": ["They are fitted to E = −Σ J e·e over pairs of unit vectors, so a positive J favours parallel spins. There are 7 couplings, out to 6.7 Å, which take in those of longer bonds. Of the couplings, 2 are too small to tell from none, and taken as none. The fit misses the energies by 0.01 meV per spin, where those energies span 5.8 meV per spin.", "All of one atom's couplings add up to: Gd +2.95 meV. In such a sum each counts as positive where it favours this order. In the model, parallel spins lie 5.8 meV per spin above this order, with the structure held.", "In the model this order is stable against every small turn, so no spiral, canting or other order lies lower.", "Couplings that oppose this order cancel 49% of those that favour it. The Monte Carlo's figure is sensitive to errors in that share."]}, "run_times": {"this_property": ["r²SCAN single point, 16 runs (spin-polarised): from 8 s (5 atoms, 144 k-points) to 35 s (20 atoms, 36 k-points) on 4 vCPUs (AMD EPYC), summing to 4.3 min.", "UppASD, classical Heisenberg Monte Carlo temperature scan with the model's ground state and spin waves (4 spins and 36 couplings per cell, supercells of some thousands of spins): 23 s on 16 vCPUs (AMD EPYC).", "Together these used 23 vCPU-minutes."]}}